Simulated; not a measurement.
{"formula": "Fr2TeS2", "space_group": "Cmc2_1", "property": "spin–orbit splittings at the band edges", "method": {"name": "r²SCAN with spin–orbit coupling", "program": "dft", "known_error": "In our tests on 11 semiconductors with no atom heavier than tellurium, r²SCAN's split-off energies were typically 5% under the measured ones (in Carrier and Wei, arXiv:cond-mat/0403409), while its gaps are usually too narrow, and its spin splittings have had only one test against measurement (Sakano et al., arXiv:1205.3005)."}, "notes": ["The bands, and so the gap, were made self-consistent with spin–orbit coupling, with no atom moved.", "Coordinates of k are in the reciprocal axes of the conventional cell.", "The remaining notes are on the crystal's structure and ground state.", "Nearly all the compounds of Fr from which the hull is built are copies of like elements' compounds, so a missing competing phase is likelier than usual.", "The gap in r²SCAN+rVV10 is typically 20 to 30% too narrow, by our tests."], "structure": {"cell": {"a": 7.781, "b": 11.631, "c": 8.235}, "sites": [["Fr", "4a", 0, 0.0667, 0], ["Fr", "4a", 0, 0.3994, 0.1955], ["Te", "4a", 0, 0.2799, 0.6545], ["S", "8b", 0.2369, 0.3318, 0.8293]], "relaxed_in": "r²SCAN+rVV10", "starting_structure": "a guess, made by putting other elements into another crystal's structure, with its cell estimated from like compounds, by learned potentials and a fit to DFT's volumes"}, "values": {"r²SCAN_gap_without_the_coupling_eV": 1.55, "r²SCAN_gap_with_the_coupling_eV": 1.51, "valence_top_at": "near k = (0.04, 1, 0.08)", "conduction_bottom_at": "near k = (0, 0.59, 0)", "valence_spin_splitting_meV": 4, "valence_spin_splitting_coefficient_α_eV_Å": 0.06, "conduction_spin_splitting_meV": 53}, "ground_state": {"method": "r²SCAN+rVV10", "program": "dft", "energy_above_hull_meV_per_atom": 0, "magnetic_order": "none"}, "notes_on_the_results": {"notes": ["Without the coupling, neither edge is a threefold level that lies clear of the other bands, so no split-off energy is given.", "Spins at the valence edge: the band's two branches lie 4.2 meV apart. The edge lies 0.072 Å⁻¹ from the zone-boundary point k = (0, 1, 0), where time reversal makes them meet, and 1.7 meV higher than the band there. Near that point they part by 2αk, with a linear coefficient α of 0.06 eV Å along [1 0 0], under 0.05 along [0 1 0], and next to nothing at right angles to both. The spins mix Rashba's pattern with Dresselhaus's. Their component along any one axis makes up at most 88% of their squared length, with each direction of k weighted by its splitting squared. Rashba's pattern makes up 17% of the spins' squared length, with the same weights.", "Spins at the conduction edge: the band's two branches lie 53 meV apart, with their spins along [1 0 0]. The edge is a valley away from the k-points at which time reversal makes them meet, so it has no linear coefficient. Of such points the band comes nearest to the edge at the zone-boundary point k = (0, 1, 0), 32 meV higher, near which its branches part by 2αk, with α of 0.42 eV Å along [1 0 0], 0.14 along [0 1 0], and next to nothing at right angles to both."]}, "run_times": {"this_property": ["r²SCAN single point, 2 runs (10 atoms): 38 s (36 k-points) and 48 s (128 k-points) on 4 vCPUs (Intel Xeon).", "r²SCAN single point with band energies, 2 runs (10 atoms, 36 k-points): 62 s (bands at 12 k-points) and 1.9 min (bands at 44 k-points) on 4 vCPUs (Intel Xeon).", "r²SCAN+SOC single point with band energies (10 atoms, 36 k-points, with a search for the band edges over many further k-points): 9.0 min on 16 vCPUs (Intel Xeon).", "Together these used 2.7 vCPU-hours."]}}